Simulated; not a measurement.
{"formula": "V2Ru3Ge2", "space_group": "R3m", "property": "piezoelectric response", "method": {"name": "r²SCAN, from the Berry phases and stresses of strained cells, the Born charges and the vibrations at Γ, at 0 K", "program": "dft", "known_error": "In our tests of r²SCAN on three crystals like wurtzite, d₃₃ was 2 to 20% from the measured one, and a soft crystal's coefficients, or those whose electrons' and atoms' parts largely cancel, can be much further off."}, "notes": ["The coefficients are the independent ones of one domain, in Voigt's notation, with x along a and y in the plane of a and b. e is for a held strain, and d for a free crystal. Both change sign in the inverted crystal.", "The remaining notes are on the crystal's structure and ground state.", "In an intermetallic compound, boride, carbide or silicide of a transition metal, the gap in r²SCAN can be too wide as well as too narrow."], "caution": "Some of these results are doubtful; see the notes after them.", "values": {"largest_longitudinal_e_C_per_m2": null, "largest_longitudinal_d_pC_per_N": null, "largest_shear_d_pC_per_N": null, "size_of_hydrostatic_d_pC_per_N": null, "largest_longitudinal_g_mV_m_per_N": null, "largest_thickness_coupling_k2_percent": null, "largest_shear_thickness_coupling_k2_percent": null, "largest_clamped_film_e31f_C_per_m2": null, "largest_harvesting_figure_GPa": null, "e_C_per_m2": null, "d_pC_per_N": null}, "structure": {"cell": {"a": 4.164, "c": 20.219}, "sites": [["V", "3a", 0, 0, 0], ["V", "3a", 0, 0, 0.4894], ["Ru", "3a", 0, 0, 0.1208], ["Ru", "3a", 0, 0, 0.6182], ["Ru", "3a", 0, 0, 0.87], ["Ge", "3a", 0, 0, 0.2539], ["Ge", "3a", 0, 0, 0.7401]], "relaxed_in": "r²SCAN", "starting_structure": "a calculated one from the Open Quantum Materials Database"}, "ground_state": {"method": "r²SCAN", "program": "dft", "energy_above_hull_meV_per_atom": 12, "magnetic_order": "none"}, "notes_on_the_results": {"notes": ["Those differ slightly, which adds to the error of any difference between the runs, and can by itself fail a check.", "The numbers that follow are only as calculated, and are too unsure to count as results. In r²SCAN the gap is only 0.06 eV, under our limit of 0.1 eV, below which the response to a field may not be converged.", "Piezoelectric stress coefficients, with x along a and y in the plane of a and b: e₁₅ = 0.13, e₂₂ = 1.33, e₃₁ = 0.46 and e₃₃ = −0.26 C/m². Strain coefficients, for a free crystal, as calculated but too unsure to count: d₁₅ = 0.5, d₂₂ = 6.4, d₃₁ = 1.4 and d₃₃ = −1.9 pC/N.", "Elastic constants, with the atoms free and no field: C₁₁ = 375, C₁₂ = 167, C₁₃ = 153, C₃₃ = 367, C₄₄ = 82.0 and C₁₄ = −7.3 GPa.", "The longitudinal e is largest in size along (x, y, z) = (0.00, 0.99, 0.17), at +1.39 C/m². Of that, +0.33 comes from the electrons with the atoms held, and +1.06 from the atoms' shifts.", "A plate's most nearly longitudinal thickness vibration has a coupling k² of up to 0.8%, with the plate's normal along (x, y, z) = (0.00, 0.98, 0.19). Along it, the static permittivity with the cell held is 75.9, and the stiffness against stretching is 376 GPa. A shear thickness vibration's k² is up to 2.3%, with the normal along a. Its motion is along (x, y, z) = (0.00, 0.96, −0.27), with an e of 1.31 C/m² in size and a stiffness at zero field of 106 GPa. The static permittivity along that normal is 76.2.", "In a film that its substrate holds in the plane, the transverse coefficient e₃₁,f, which is the charge on its faces for a stretch in the plane, is up to 1.90 C/m² in size, with the film's normal along (x, y, z) = (0.00, −1.00, 0.03). With that normal, e₃₁,f is +1.90 C/m² for a stretch along (x, y, z) = (1.00, 0.00, 0.00), against +0.51 for one across that. Of the +1.90, +0.46 comes from the electrons with the atoms held, and +1.44 from the atoms' shifts. The harvesting figure e₃₁,f²/ε is up to 5.3 GPa, with the normal along (x, y, z) = (0.00, −1.00, 0.03), where the film's relative permittivity is 76.8.", "In size, the largest longitudinal d is 6.5 pC/N, along (x, y, z) = (0.00, 1.00, 0.10). The largest voltage coefficient g of a plate with electrodes on its faces, which is d over the free crystal's permittivity, both along its normal, is 9.3 mV m/N, along (x, y, z) = (0.00, 0.99, 0.10). The largest shear coefficient of any cut is 12.7 pC/N in size, with the field along a, and the shear in a plane that contains the field. The hydrostatic coefficient, which is the polarisation that an equal pressure on all sides gives, is 0.9 pC/N in size. For a field along the polar axis, in whichever sense gives the larger result, the least of the three principal strain coefficients is −1.4 pC/N."]}, "run_times": {"this_property": ["r²SCAN DFPT Γ-point phonons, permittivity and Born charges with their ground state (7 atoms, 392 k-points, further k-points of its own for the field's response): 96 s on 16 vCPUs (Intel Xeon).", "r²SCAN single point with Berry-phase polarisation (7 atoms, 11×11×11 k-mesh): 36 s on 4 vCPUs (Intel Xeon).", "r²SCAN single point with Berry-phase polarisation, 4 runs (7 atoms, 11×11×11 k-mesh): 43 to 94 s each on 16 vCPUs, summing to 4.8 min.", "Together these used 1.7 vCPU-hours."]}}